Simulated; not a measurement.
{"formula": "Sr2Zn2O2SeS", "space_group": "P3m1", "property": "point defect", "of": {"defect": "Zn vacancy", "site": ["Zn", "1c", "2/3", "1/3", 0.2643]}, "method": {"name": "r²SCAN supercell at one k-point, searched from several starting structures in PBEsol, corrected for its size, and set against HSE06's band edges", "program": "VASP 6.6.1, with our DFT code for the band edges and the permittivity, and pydefect 0.10.1 for the correction", "known_error": "This sort of defect wasn't checked systematically, but donors' levels deeper than 0.1 eV were 0.4 eV from measured ones on average, and anion vacancies' 0.6 eV, and localised holes were up to 0.8 eV too deep; formation energies were 0.5 eV off for Schottky and Frenkel pairs, nearly all in halides, and a like calculation of neutral oxygen vacancies was 0.8 eV off."}, "notes": ["At a charge of 0 or above, the vacancy's holes can bond the anions around it in many ways. So further starting structures brought those anions together, or moved one towards the empty site. The most promising new structures, if any, were also relaxed in r²SCAN, and count where it finds them clearly lower. A still lower one isn't ruled out.", "The remaining notes are on the crystal's structure and ground state.", "The gap in r²SCAN is typically 20 to 30% too narrow, by our tests."], "caution": "Some of these results are doubtful; see the notes after them.", "values": {"host_band_gap_eV": 3.1, "stable_charges": [2, 0, -1, -2], "transition_levels": [{"charges": "+2/0", "above_valence_band_eV": 0.48, "below_conduction_band_eV": 2.62}, {"charges": "0/-1", "above_valence_band_eV": null, "below_conduction_band_eV": null}, {"charges": "-1/-2", "above_valence_band_eV": 1.59, "below_conduction_band_eV": 1.51, "kind": "hole localised at the defect"}], "formation_energy_with_fermi_level_at_valence_band_top_eV": {"+4": 2.76, "+3": 2.2, "+2": 2.03, "+1": 2.94, "0": 2.98, "-1": 3.56, "-2": 5.16}, "formation_energy_with_fermi_level_in_mid_gap_eV": 2.01, "growth_for_these_energies": {"favours_the_defect": "most", "chemical_potentials_from_elements_at_0_K_eV": {"Zn": -0.88}, "in_equilibrium_with": ["solid ZnO from the Materials Project", "solid SrZnOS from OQMD", "solid SrSO₄ from the Materials Project"]}, "opposite_growth": {"chemical_potentials_from_elements_at_0_K_eV": {"Zn": 0.0}, "in_equilibrium_with": ["elemental Zn"], "adds_to_formation_energy_eV": 0.88}, "unpaired_electrons": {"+2": 0, "0": 0, "-1": 1, "-2": 0}, "capture_of_a_carrier": {"charge_before": -1, "captures": "electron", "zero_phonon_line_eV": 1.51, "relaxation_energy_eV": 0.62, "mean_phonon_energy_meV": 30, "huang_rhys_factor": 20.7, "classical_barrier_to_nonradiative_capture_eV": 0.32, "emission_peak_if_radiative_eV": 0.89, "emission_width_at_300_K_eV": 0.44}}, "structure": {"cell": {"a": 3.968, "c": 11.684}, "sites": [["Sr", "1a", 0, 0, 0], ["Sr", "1b", "1/3", "2/3", 0.4887], ["Zn", "1c", "2/3", "1/3", 0.2643], ["Zn", "1c", "2/3", "1/3", 0.7754], ["O", "1c", "2/3", "1/3", 0.4257], ["O", "1c", "2/3", "1/3", 0.9369], ["Se", "1a", 0, 0, 0.6931], ["S", "1b", "1/3", "2/3", 0.1945]], "relaxed_in": "r²SCAN", "starting_structure": "a calculated one from the Open Quantum Materials Database"}, "ground_state": {"method": "r²SCAN", "program": "our DFT code", "energy_above_hull_meV_per_atom": 3, "magnetic_order": "none"}, "notes_on_the_results": {"notes": ["Charges from +4 to −2 were calculated, in a supercell of 56 atoms whose images lie 10.5 Å apart. There, at one mean-value k-point, away from Γ, VASP relaxed 26 defect structures with PBEsol, and then, with r²SCAN, the best at each charge that the defect held. A relaxation stops, often at its first step in the second functional, once it is predicted to gain under 4 meV more in the first or 8 meV in the second, and that gain is counted. One that runs out of steps may have up to 50 meV left. The size correction (after Kumagai and Oba) uses a static permittivity of 9.2 to 10.9 by axis. Of two sites it is on the one that is lowest at a charge of −2, by 0.34 eV in PBEsol. Its other charges were started only there, and on another site its levels may differ.", "Aligned by the mean electrostatic potential, HSE06's valence-band top lies 0.39 eV below r²SCAN's, and its conduction-band bottom 0.18 eV above r²SCAN's, whose gap is 2.53 eV with the supercell's settings. Unless it is said below, a deep level stays put while those edges move, so its depth changes by that edge's shift.", "The level (+2/0) takes more than one electron at once (negative U), and there the charge +1 lies 0.43 eV higher. The level (0/−1) isn't settled, since if the localised hole comes out too deep, it comes out too near the valence band. The crossing (0/−2) doesn't depend on that, and lies 1.09 eV above the valence-band top. At the level (−1/−2) the hole is localised on a single O (one with 3 Sr neighbours). Its energy is taken from the orbital that it empties, in the distorted cell with that orbital filled, since r²SCAN would spread it out, and moves with the valence-band top from r²SCAN to HSE06.", "At a charge of −2, its nearest O (at first 1.89 Å away) moves about 0.3 Å outwards. At a charge of 0, one O atom nearby moves 1.1 Å, and then has 1 S at 1.67 Å. At a charge of +2, one S atom nearby moves 2.2 Å, into the empty site, and then has 1 O at 1.62 Å and 1 S at 2.08 Å. At a charge of −1 the defect has the localised hole. 86% of its orbital is on one O. The O's 3 bonds to Sr, of 2.26 Å, lengthen by 0.15 Å.", "At a charge of +4 it or the atoms near it can rearrange, but the best such structure that was found misses being stable by 0.73 eV where it comes nearest: one S atom nearby moves 2.4 Å, into the empty site, and then has 1 O at 1.54 Å and 2 S at 2.06 to 2.10 Å.", "These energies put the crystal 3 meV per atom above its competing phases of other formulas, which is within the functional's error, so it is taken as level with them, which narrows the chemical potentials' range or fixes them.", "At a charge of −1 the defect can capture an electron from the conduction-band bottom, which frees 1.51 eV. The atoms then move, by 2.7 amu^½ Å in mass-weighted distance, and give 0.62 eV to phonons, so the emission peaks at 0.89 eV. Of that relaxation, 0.16 eV is the correction for the cell's size, mostly for the ions' polarisation beyond it. The motion and its forces are only those within the cell. By the forces that set off that motion, the phonons' mean energy is 30 meV, and so the Huang–Rhys factor is 21. That makes the band 0.32 eV wide at half its height in the cold, and 0.44 eV at 300 K. The two states' parabolas cross 0.32 eV up, which is the classical barrier to capture without light. Any error in HSE06's gap passes into these energies. Stiff modes rule the phonons' mean energy, so the Huang–Rhys factor is a lower bound. In our tests in GaN, this method's emission peaks were 0.15 to 0.9 eV too low.", "These numbers aren't settled, and are only for information. Counted from the valence-band top, the runs put the level (0/−1) at 0.58 eV.", "O₂ is taken as no richer than at 1000 K and 1 bar, and all else is at 0 K. With the Fermi level less than 0.52 eV below the conduction-band bottom its energy is below zero, so it would form until it had pushed the Fermi level back.", "The size correction reaches 2.7 eV, so the energy at a charge of +4 is less sure. Only the nearest neighbours are listed, so longer bonds may be left out. HSE06 often makes so wide a gap too narrow, by a few tenths of an eV or, in the widest, by over 2 eV, so levels may lie further from one edge or both than is given, and one just inside the true gap may be missed. The edges' error also passes into the formation energies of charged states, and of those with a shallow or localised carrier."]}, "run_times": {"this_property": ["Our DFT code, r²SCAN single point (8 atoms, 72 k-points): 7 s on 4 vCPUs (AMD EPYC).", "Our DFT code, HSE06 single point (8 atoms, 72 k-points): 36 s on 16 vCPUs (AMD EPYC).", "Our DFT code, r²SCAN single point with band energies (8 atoms, 144 k-points, bands at 4 k-points): 7 s on 4 vCPUs (AMD EPYC).", "Our DFT code, r²SCAN DFPT Γ-point phonons, permittivity and Born charges with their ground state (8 atoms, 144 k-points, further k-points of its own for the field's response): 40 s on 16 vCPUs (AMD EPYC).", "pydefect, finite-size charge corrections, 31 runs: 2 to 4 s each on 4 vCPUs (AMD EPYC), summing to 74 s.", "Its runs, timed or not, include those on the perfect crystal, and any on an element, but not those behind its hull of competing phases."]}}